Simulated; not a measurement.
{"formula": "Ti3RuO8", "space_group": "Immm", "property": "core-level shift in X-ray photoemission", "of": {"line": "O 1s", "reference": "IrO₂, in space group 136"}, "method": {"name": "r²SCAN without spin–orbit coupling, with a core electron lifted to the Fermi level on one atom in a supercell of 48 atoms, and the valence electrons relaxed (ΔSCF). Our own script subtracts the reference crystal's result", "program": "VASP 6.6.1", "known_error": "Our only tests on magnets were ten lines of Fe, Co, Ni, NiO, Co₃Sn₂S₂, CuBi₂O₄ and VN (to which r²SCAN gives moments), of which divalent Cu's lay 1.5 eV below the measured one, and the others from 0.7 below to 0.4 above, while in ionic oxides without moments most lines were about 1 eV too high."}, "notes": ["The spins were started in the crystal's antiferromagnetic order. The reference, IrO₂, is calculated with no moments allowed, so any shift includes what the moments themselves do.", "The sites of O are numbered as the structure lists them, and a value without a site is the mean over its atoms.", "A positive shift is a higher binding energy than the reference's. The initial-state part is from the level's depth in the ground state, and the screening part is positive where the hole is screened less well than in the reference. Satellites, vibrations and surfaces are left out.", "The level's depth is from the crystal's own cell, and the screening part from two runs of the supercell with the same settings, with the hole and without. There the hole's atom is a species of its own, and the others may have softer PAW files.", "The reference was calculated at its measured structure.", "The remaining notes are on the crystal's structure and ground state.", "Without a U, r²SCAN can turn an insulating oxide or halide with moments into a metal.", "r²SCAN can give a metal moments that are too large, or that the real one lacks, and can choose the wrong order."], "caution": "Some of these results are doubtful; see the notes after them.", "structure": {"cell": {"a": 5.95, "b": 6.478, "c": 6.536}, "sites": [["Ti", "2a", 0, 0, 0], ["Ti", "4f", 0.2461, 0.5, 0], ["Ru", "2b", 0, 0.5, 0.5], ["O", "4g", 0, 0.3064, 0], ["O", "4h", 0, 0.1983, 0.5], ["O", "8m", 0.2426, 0, 0.1994]], "relaxed_in": "r²SCAN", "starting_structure": "an ordered model of a disordered alloy, made by putting other elements into a structure from the Materials Project or the Crystallography Open Database and relaxing it with the learned potential PET-OMat"}, "values": {"binding_energy_from_the_fermi_level_eV": 529.26, "binding_energy_shift_eV": -0.74, "initial_state_part_eV": -1.24, "screening_part_eV": 0.5, "binding_energy_from_the_fermi_level_by_site_eV": {"O1": 529.43, "O2": 529.37, "O3": 529.12}, "binding_energy_shift_by_site_eV": {"O1": -0.57, "O2": -0.63, "O3": -0.88}, "initial_state_part_by_site_eV": {"O1": -1.32, "O2": -1.07, "O3": -1.29}, "screening_part_by_site_eV": {"O1": 0.75, "O2": 0.44, "O3": 0.42}, "counted_from": "the Fermi level", "reference_counted_from": "the Fermi level"}, "ground_state": {"method": "r²SCAN", "program": "our DFT code", "energy_above_hull_meV_per_atom": 46, "magnetic_order": "antiferromagnetic"}, "notes_on_the_results": {"notes": ["A magnetic oxide or halide that has no gap here may be a false metal, whose orbitals can rearrange throughout the supercell once the hole lowers the symmetry, and so make the hole too cheap. A cell of 24 atoms gives the same cost within 0.1 eV, which shows no sign of such a rearrangement. It doesn't tell whether the real crystal has a gap.", "The remaining notes are on the crystal's structure and ground state.", "The ground state leaves out spin–orbit coupling, which is strong on Ru, and can change or remove the moments, and with them the order and any gap."]}, "run_times": {"this_property": ["VASP, r²SCAN ground state with its core levels, 2 runs: 61 s (6 atoms, 1,408 k-points) and 15 min (24 atoms, 360 k-points, spin-polarised) on 16 vCPUs (AMD EPYC).", "VASP, r²SCAN ΔSCF core-level binding energy from a ground state and a core-hole run, 7 runs: from 5.7 min (24 atoms, 96 k-points, spin-polarised) to 22 min (48 atoms, 4×4×4 k-mesh, spin-polarised) on 16 vCPUs, summing to 1.8 h.", "Together these used 33 vCPU-hours.", "Its runs, timed or not, include those on its reference."]}}